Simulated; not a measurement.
{"formula": "BaSrCuGa", "space_group": "R3m", "property": "Bader charges", "method": {"name": "r²SCAN+rVV10, with Bader's analysis of the density", "program": "our DFT code", "known_error": "In our tests on over 100 crystals, our DFT code's and VASP's mean charges of an element differed by 0.01 e in the median, and by about 0.3 e at most, in perchlorates, where our DFT code's match a calculation with all the electrons."}, "notes": ["A Bader charge is not an oxidation state: in a salt it's usually smaller, and in an alloy it also counts how the atoms share the space.", "Our own script averages the atoms' charges, and gives any maximum of the density on a bond between two like atoms of a non-metal or metalloid to those atoms.", "Electrons between the atoms, as in an electride, count as an atom's unless the density has a maximum there."], "caution": "The crystal's structure or ground state is in some doubt; see the notes after the results.", "structure": {"cell": {"a": 4.406, "c": 24.833}, "sites": [["Ba", "3a", 0, 0, 0], ["Sr", "3a", 0, 0, 0.1689], ["Cu", "3a", 0, 0, 0.4221], ["Ga", "3a", 0, 0, 0.7552]], "relaxed_in": "r²SCAN+rVV10", "starting_structure": "a calculated one from the Alexandria database"}, "values": {"mean_charges_e": {"Ba": 0.84, "Sr": 0.95, "Cu": -0.78, "Ga": -1.01}, "mean_basin_volumes_Å3": {"Ba": 43.7, "Sr": 37.5, "Cu": 24.9, "Ga": 33.0}}, "ground_state": {"method": "r²SCAN+rVV10", "program": "our DFT code", "energy_above_hull_meV_per_atom": 33, "magnetic_order": "ferromagnetic", "kind_of_order_is_decided_in_this_method": false}, "notes_on_the_results": {"notes": ["The remaining notes are on the crystal's structure and ground state.", "The magnetic order is undecided, since no order with opposed spins was tried. DFT often gives a metal weak moments that the real one lacks, so this one's may not be real."]}, "run_times": {"this_property": ["Our DFT code, r²SCAN+rVV10 single point with Bader charges (4 atoms, 1,728 k-points, spin-polarised): 2.2 min on 16 vCPUs (AMD EPYC)."]}}